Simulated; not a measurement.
{"material": "amorphous In₅₉Sn₂₄Ge₁₇ oxide", "family": "amorphous oxide semiconductors", "design": {"base": "In", "second": "Sn", "second_percent": 24, "third": "Ge", "third_percent": 17, "fourth": null, "fourth_percent": 0}, "nominal_atomic_percent": {"Ge": 6.28, "In": 21.81, "O": 63.03, "Sn": 8.87}, "method": "One cell of this glass, which learned potentials quenched from the melt and DFT then relaxed. One cell's values scatter about the glass's. Springs kept the hot anions from pairing. So fast a quench leaves more disorder than a real glass has, and the composition may really crystallise or unmix. VASP then calculated the cells in r²SCAN+rVV10 at one k-point, without spin. A cell counts as relaxed if no force is over 0.15 eV/Å. A learned potential proposes how the ions follow a strain or a field, and directions in which it slides are pinned. That can leave one cell's modulus a fifth too high. The moduli are Voigt's averages, an upper bound. Neighbours are counted within 1.32 times the cation's usual distance to its three nearest anions, and their means are over the cations. The mean bond length averages each kind of bond's median. The formation energy is from the elements' crystals and molecules, whose runs had their own cutoff and k-meshes, with no correction. The electrons' responses are plain r²SCAN's. ε∞ is from our DFT code, by perturbation theory on a 3×3×3 mesh, with the cells as VASP had relaxed them. The ions' part of κ is VASP's, with Born charges from a finite field at one k-point. The spectrum is VASP's, of independent electrons on a 3×3×3 mesh, with the empty bands raised by HSE06's shift. Tauc's line is fitted where α is 30,000 to 200,000 per cm, and no gap is given where it ends well below the cells' lowest transitions. The index is at 633 nm, from our DFT code's ε∞, with that spectrum's dispersion.", "check_against_measurements": {"summary": "Against measurements on dense films and bulk glasses of oxides and oxynitrides, this method's mean error, and its root-mean-square error in a change, were: density 1% low and 5% (45 cases); Young's modulus 18% low and 21% (29 cases); index 1% high and 3% (34 cases); dielectric constant κ 3% low and 37% (76 cases); Tauc gap 13% low and 23% (31 cases, and 1 with no value). Over amorphous materials of all sorts, they were 1% high and 2% for 50 bond lengths, and 1% high and 13% for 53 coordination numbers. No formation energy or thermal conductivity was compared. Those cases had ε∞ from VASP's finite field at one k-point, so the index and κ with our DFT code's ε∞ haven't been compared with measurements.", "properties": {"density": {"bar": "met", "least_change_taken_as_resolved": "12%"}, "Young's modulus": {"bar": "missed, with an error in a change of 21% (23% among films), against a bar of 11% and 64% for predicting no change", "least_change_taken_as_resolved": "26%"}, "refractive index": {"bar": "missed, with an error in a change of 4.1% among films, against a bar of 3.5% and 19% for predicting no change", "least_change_taken_as_resolved": "7%"}, "dielectric constant κ": {"bar": "missed, with an error in a change of 37% (45% among films), against a bar of 15% and 90% for predicting no change", "least_change_taken_as_resolved": "57%"}, "mean bond length": {"bar": "missed, with an error in a change of 2.7% among films, against a bar of 2% and 22% for predicting no change", "least_change_taken_as_resolved": "4%"}, "mean coordination number": {"bar": "missed, with an error in a change of 13% (15% among films), against a bar of 10% and 69% for predicting no change", "least_change_taken_as_resolved": "17%"}}}, "atoms_in_the_cell": {"Ge": 6, "In": 22, "O": 63, "Sn": 9}, "density_g_per_cm3": 6.55, "youngs_modulus_gpa": 118.593, "mean_coordination": 5.649, "mean_bond_length_angstrom": 2.1, "formation_energy_ev_per_atom": -1.785, "static_dielectric_constant": 14.58, "refractive_index": 2.127, "bulk_modulus_gpa": 119.162, "shear_modulus_gpa": 44.446, "electronic_dielectric_constant": 4.268, "hse06_gap_between_levels_at_gamma_ev": 2.125, "failures": [], "structure_from_the_learned_potential": {"cubic_cell_side_angstrom": 10.869, "positions_angstrom": {"Ge": [[8.501, 7.014, 9.539], [3.832, 7.884, 1.045], [5.46, 1.753, 10.795], [0.902, 4.874, 10.777], [6.976, 5.008, 6.553], [0.452, 9.949, 5.602]], "In": [[4.128, 5.018, 0.996], [4.928, 2.55, 6.878], [10.168, 4.418, 8.158], [6.197, 7.183, 3.299], [6.917, 9.184, 0.284], [4.807, 7.18, 8.646], [2.989, 7.924, 5.608], [2.7, 2.656, 9.164], [4.661, 4.375, 4.141], [9.757, 2.527, 0.763], [7.593, 4.002, 2.594], [9.852, 6.95, 2.134], [8.024, 0.894, 9.259], [2.492, 2.002, 1.761], [8.311, 9.246, 7.41], [10.12, 5.715, 5.066], [10.028, 9.679, 0.018], [6.882, 4.315, 9.847], [2.268, 10.316, 10.178], [8.177, 1.67, 6.072], [2.276, 4.576, 6.468], [3.13, 0.753, 4.923]], "O": [[5.942, 10.839, 10.116], [5.508, 8.19, 1.469], [0.604, 5.971, 9.44], [3.275, 6.683, 2.232], [8.731, 5.108, 6.496], [7.105, 0.274, 7.389], [6.191, 9.922, 3.419], [5.303, 0.814, 5.331], [1.397, 1.019, 9.039], [6.176, 5.584, 5.13], [6.523, 2.296, 9.389], [0.461, 5.797, 6.851], [5.779, 5.337, 2.427], [4.877, 7.964, 4.675], [1.391, 1.094, 3.546], [3.716, 3.979, 7.915], [2.104, 9.54, 4.352], [1.472, 0.437, 6.194], [8.584, 5.292, 9.22], [0.793, 4.227, 4.476], [3.95, 1.043, 2.973], [9.44, 7.583, 8.117], [3.141, 4.028, 2.624], [0.744, 9.004, 9.473], [6.228, 3.019, 3.812], [2.471, 4.099, 10.746], [6.779, 7.37, 9.876], [9.254, 2.231, 7.99], [2.906, 7.003, 7.571], [0.686, 5.753, 1.401], [5.198, 3.648, 10.862], [8.338, 9.635, 9.507], [9.65, 0.863, 10.487], [6.038, 8.701, 7.536], [3.867, 9.176, 9.371], [0.677, 3.051, 1.856], [6.833, 3.224, 6.625], [0.037, 8.755, 1.676], [1.219, 0.333, 0.98], [1.04, 3.247, 7.614], [9.114, 2.433, 2.76], [3.004, 5.812, 4.861], [10.026, 10.496, 6.845], [9.191, 7.518, 0.18], [0.939, 8.422, 6.348], [6.399, 1.517, 1.38], [9.069, 5.302, 3.296], [3.507, 2.985, 5.366], [7.837, 0.772, 4.245], [7.727, 9.06, 5.43], [3.66, 1.471, 10.84], [8.363, 10.077, 1.504], [8.15, 7.829, 3.081], [6.124, 5.483, 8.038], [10.376, 9.967, 4.079], [3.954, 9.816, 6.415], [4.112, 1.208, 8.155], [3.95, 6.711, 10.561], [10.714, 3.646, 10.131], [2.835, 9.277, 1.191], [10.165, 2.142, 5.578], [0.448, 6.903, 3.814], [8.121, 3.902, 0.625]], "Sn": [[5.955, 1.097, 3.298], [5.035, 10.347, 8.269], [1.268, 9.973, 2.579], [10.832, 2.524, 3.729], [0.864, 7.474, 8.156], [5.756, 9.59, 5.442], [0.189, 1.403, 7.454], [1.787, 5.531, 3.164], [8.338, 9.803, 3.517]]}}, "structure_relaxed_by_dft": {"cubic_cell_side_angstrom": 10.85, "positions_angstrom": {"Ge": [[8.488, 7.003, 9.518], [3.814, 7.882, 1.045], [5.442, 1.741, 10.767], [0.898, 4.854, 10.773], [6.972, 5.007, 6.533], [0.457, 9.935, 5.592]], "In": [[4.125, 5.014, 0.995], [4.925, 2.557, 6.9], [10.151, 4.406, 8.139], [6.186, 7.165, 3.301], [6.892, 9.169, 0.288], [4.794, 7.152, 8.633], [2.98, 7.908, 5.592], [2.678, 2.649, 9.148], [4.658, 4.354, 4.133], [9.742, 2.504, 0.75], [7.586, 3.996, 2.579], [9.843, 6.938, 2.129], [8.0, 0.891, 9.23], [2.485, 2.021, 1.753], [8.294, 9.225, 7.391], [10.113, 5.727, 5.06], [10.013, 9.656, 0.016], [6.864, 4.311, 9.829], [2.263, 10.311, 10.171], [8.156, 1.669, 6.048], [2.282, 4.583, 6.472], [3.123, 0.778, 4.918]], "O": [[5.928, 10.816, 10.087], [5.493, 8.173, 1.473], [0.614, 5.954, 9.432], [3.269, 6.686, 2.245], [8.726, 5.095, 6.472], [7.076, 0.27, 7.363], [6.177, 9.896, 3.402], [5.293, 0.811, 5.319], [1.382, 1.007, 9.022], [6.171, 5.581, 5.105], [6.494, 2.298, 9.342], [0.469, 5.791, 6.844], [5.777, 5.324, 2.411], [4.865, 7.952, 4.672], [1.383, 1.112, 3.544], [3.715, 3.987, 7.927], [2.105, 9.537, 4.346], [1.472, 0.447, 6.192], [8.569, 5.28, 9.191], [0.798, 4.234, 4.475], [3.942, 1.056, 2.962], [9.437, 7.571, 8.093], [3.139, 4.023, 2.624], [0.754, 8.981, 9.466], [6.226, 3.007, 3.801], [2.474, 4.079, 10.74], [6.76, 7.336, 9.869], [9.226, 2.235, 7.973], [2.901, 6.984, 7.562], [0.699, 5.757, 1.408], [5.192, 3.623, 0.017], [8.315, 9.602, 9.487], [9.633, 0.848, 10.444], [6.027, 8.668, 7.524], [3.859, 9.15, 9.375], [0.67, 3.073, 1.845], [6.823, 3.223, 6.595], [0.053, 8.733, 1.671], [1.184, 0.356, 0.985], [1.046, 3.238, 7.589], [9.094, 2.413, 2.749], [3.016, 5.804, 4.86], [10.001, 10.481, 6.827], [9.194, 7.491, 0.178], [0.933, 8.406, 6.341], [6.392, 1.486, 1.367], [9.077, 5.276, 3.287], [3.503, 2.985, 5.377], [7.828, 0.757, 4.234], [7.712, 9.026, 5.414], [3.638, 1.449, 10.82], [8.357, 10.045, 1.496], [8.143, 7.798, 3.079], [6.105, 5.469, 8.016], [10.359, 9.957, 4.064], [3.937, 9.794, 6.416], [4.089, 1.201, 8.145], [3.925, 6.698, 10.544], [10.702, 3.622, 10.105], [2.828, 9.287, 1.208], [10.143, 2.152, 5.565], [0.463, 6.918, 3.817], [8.106, 3.88, 0.607]], "Sn": [[5.948, 1.089, 3.287], [5.012, 10.316, 8.252], [1.256, 9.971, 2.579], [10.806, 2.545, 3.72], [0.872, 7.456, 8.148], [5.744, 9.576, 5.433], [0.178, 1.405, 7.443], [1.795, 5.534, 3.17], [8.326, 9.774, 3.507]]}}, "run_times": ["r²SCAN response to a field in our DFT code, 4 runs (100 to 103 atoms): 28 to 32 s each on one H100."]}